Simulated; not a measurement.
{"formula": "IrCuAu", "space_group": "P4/nmm", "property": "electric field gradients and quadrupole couplings", "method": {"name": "r²SCAN", "program": "dft", "known_error": "These runs use's own PAW data, which differ from the ground state's."}, "notes": ["The gradients are for atoms at rest. Vzz is the tensor's principal value of largest size. A coupling is the size of eQVzz/h, for the isotope's tabulated quadrupole moment Q (Stone, IAEA, INDC(NDS)-0833, 2021).", "Spin–orbit coupling is left out, which can move the gradients at and beside Ir and Au. In our tests it moved some heavy elements' by next to nothing, and Bi's in Bi₂Se₃ by over half."], "caution": "Some of these results are doubtful; see the notes after them.", "structure": {"origin_choice": 2, "cell": {"a": 2.753, "c": 11.478}, "sites": [["Ir", "2c", 0.25, 0.25, 0.0775], ["Cu", "2c", 0.25, 0.25, 0.7651], ["Au", "2c", 0.25, 0.25, 0.3999]], "relaxed_in": "r²SCAN", "starting_structure": "a calculated one from the Alexandria database"}, "values": {"sites": {"Ir": {"Vzz_1e21_V_per_m2": -3.74, "asymmetry": 0.0, "isotope": "191Ir", "quadrupole_coupling_size_MHz": 73.9, "highest_NQR_line_MHz": 36.9}, "Cu": {"Vzz_1e21_V_per_m2": 0.14, "asymmetry": 0.0, "isotope": "63Cu", "quadrupole_coupling_size_MHz": 0.737, "highest_NQR_line_MHz": 0.368}, "Au": {"Vzz_1e21_V_per_m2": 8.23, "asymmetry": 0.0, "Vzz_axis": "along c", "isotope": "197Au", "quadrupole_coupling_size_MHz": 109, "highest_NQR_line_MHz": 54.4}}}, "ground_state": {"method": "r²SCAN", "program": "dft", "energy_above_hull_meV_per_atom": 63, "magnetic_order": "none"}, "notes_on_the_results": {"notes": ["By Löwdin's projections in the DFT code, Au's d orbitals hold 9.76 electrons, and dxy + dx²−y² − (dxz + dyz)/2 − dz² is −0.02, with z along the axis of Vzz. These counts move charge from anions to cations, so they compare only between sites with like neighbours, and to about 0.03 electron. A positive imbalance makes Vzz more positive, but uneven p orbitals, which aren't counted, often outweigh it.", "The gradient at Au is less sure than the known error says. Those of linear gold(I) were 11 to 38% too small, and those of square-planar gold(III) up to 1.9 mm/s off, most of all where the measured one is near zero.", "The gradient at Ir is less sure than the known error says.", "At Ir and Cu, a coarser mesh of k-points may change the gradient by up to a quarter, or by 0.04 × 10²¹ V/m² where it is small."]}, "run_times": {"this_property": ["r²SCAN single point with electric field gradients (6 atoms, 4,410 k-points): 36 s on 4 vCPUs (Intel Xeon).", "r²SCAN single point with electric field gradients on a coarser k-mesh as a check (6 atoms, 2,048 k-points): 12 s on 4 vCPUs (Intel Xeon).", "r²SCAN single point (6 atoms, 972 k-points): 25 s on 4 vCPUs (AMD EPYC).", "Together these used 4.9 vCPU-minutes."]}}